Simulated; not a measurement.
{"molecule": "OCH2CF3", "what": "The cross section and rate for the ionisation of 2,2,2-trifluoroethoxyl radical by electrons, with its polarisability, in the gas", "formula": "C2H2F3O", "smiles": "[O]CC(F)(F)F", "about": "Each species is calculated as one molecule in vacuum, in its lowest form found. Molecules are chosen to fill series, and some have never been made.", "method": {"structure": "The lowest form found of the neutral, a doublet, from starts that the learned potential OrbMol-v2 proposed. It was relaxed in ωB97X-D3(BJ), in PySCF.", "cross_section": "The binary-encounter-Bethe (BEB) model of Kim and Rudd (Phys. Rev. A 50, 3954), a formula with no fitted constant, on the binding and kinetic energies of Hartree–Fock orbitals from PySCF 2.15.1. Those are in def2-TZVP. The level with the largest share (99%) of the orbital that ωB97X-D3(BJ)'s ion lacks is moved to ωB97M-V's vertical ionisation energy, as is any that lies above that, and the others keep Hartree–Fock's energies, which are often too deep. The rates depend strongly on those levels, so they're rougher than the peak. It's the total over all the ions that a collision gives, but leaves out excitation followed by autoionisation. Orbitals of like energies are listed together.", "on_G₀W₀'s_levels": "The same sum, on ωB97X-D3(BJ)'s orbitals in that basis, with their binding energies from PySCF's G₀W₀ (density-fitted, by analytic continuation), and with no level moved. Each estimates a band of the photoelectron spectrum, without spin–orbit coupling, though beyond about 20 eV a real band often breaks up into satellites. Levels that DFT puts deeper than 40 eV only keep DFT's energies, and are marked so. A level's make-up is Löwdin's, in the free atoms' orbitals. Each spin has levels of its own, which only roughly stand for the ion's multiplets.", "dipole_and_polarisability": "ωB97M-V without its VV10 term, in PySCF, with all electrons in x2c-TZVPPall and diffuse functions. The polarisability is the electronic part alone, from the dipole in small static fields."}, "checks_against_measurements": ["On 13 measured peak cross sections of main-group molecules (etchants, CO2 and halides of Si, Ga, Ge and Sn), BEB on Hartree–Fock's levels is off by a mean of 1.54 Å² (20.6%), and it misses the limits that were set beforehand (20% in values, 50% in their differences, and 85% of those with the right sign). Its mean signed error is -9.8%, and its largest is 3.71 Å². Its differences between related molecules are 38% off, and 10 of the 11 that are clearly not zero have the right sign. On those 13, BEB on G₀W₀'s levels is off by 22.7%, and misses the limits too. On 7 more (alcohols, oxides of nitrogen and C2H2), which are too few to judge, the two are off by 12.5% and 20.6%, or 16.1% and 19.5% with a rough value for SiMe4.", "The rates, and the cross sections away from the peak, aren't checked.", "On 240 measured photoelectron bands up to 20 eV, of 50 small closed-shell molecules with no metal (matched in order), G₀W₀ is off by a mean of 0.24 eV (1.6%) and at most 1.0 eV, which passes the limit of 3% that was set beforehand. On 58 measured first bands of closed shells, many with heavy atoms, G₀W₀ is off by a mean of 0.15 eV (1.3%) and at most 0.5 eV, which passes the limit of 3% that was set beforehand. Radicals' aren't checked.", "On 16 measured polarisabilities (of hydrides, halides, three metallocenes and OsO4), ωB97M-V is off by a mean of 0.31 Å³ (3.6%), which passes the limit of 6% that was set beforehand, as do its trends. It had no case like this one, so this counts as unchecked."], "vertical_ionisation_energy_eV": {"ωB97M-V": 11.55, "PBE0-D3(BJ)": 11.4, "r²SCAN-D4": 11.16, "B2GP-PLYP-D3(BJ)": 11.68, "CCSD(T)": 11.69}, "Hartree–Fock_orbitals_[binding_eV,kinetic_eV,electrons]": [[13.3, 63.9, 1, "moved to the ionisation energy"], [14.1, 65.1, 1], [15.2, 47.4, 1], [16.8, 68.1, 1], [16.9, 38.9, 1], [17.3, 71.3, 1], [17.4, 62.1, 1], [17.9, 94.5, 2], [18.0, 76.7, 1], [18.3, 88.1, 3], [18.5, 74.1, 1], [19.5, 82.8, 4], [20.5, 57.0, 1], [21.7, 60.3, 2], [22.6, 73.4, 4], [25.0, 67.6, 2], [28.4, 62.1, 2], [36.1, 66.8, 1], [39.5, 75.7, 1], [44.6, 105.1, 4], [47.2, 91.2, 2], [310.8, 436.2, 4], [561.6, 794.5, 2], [716.9, 1013.3, 6]], "BEB_cross_section_Å²": {"12 eV": 0.0131, "15 eV": 0.123, "20 eV": 0.715, "30 eV": 2.9, "50 eV": 5.61, "70 eV": 6.82, "100 eV": 7.4, "200 eV": 6.83, "500 eV": 4.52, "1000 eV": 2.88}, "its_peak": {"eV": 114, "Å²": 7.44}, "BEB_rate_coefficient_for_Maxwellian_electrons_m³_per_s": {"kT = 2 eV": {"value": 2.2e-17, "with_the_methods'_highest_and_lowest_ionisation_energies": [2.1e-17, 2.6e-17]}, "kT = 3 eV": {"value": 3e-16, "with_the_methods'_highest_and_lowest_ionisation_energies": [2.9e-16, 3.2e-16]}, "kT = 5 eV": {"value": 3.3e-15, "with_the_methods'_highest_and_lowest_ionisation_energies": [3.3e-15, 3.4e-15]}, "kT = 10 eV": {"value": 2.8e-14, "with_the_methods'_highest_and_lowest_ionisation_energies": [2.8e-14, 2.8e-14]}}, "on_G₀W₀'s_levels": {"G₀W₀_levels_[binding_eV,kinetic_eV,electrons,make-up]": [[11.8, 66.3, 1, "73% O 2p"], [12.5, 68.0, 1, "67% O 2p"], [13.7, 58.1, 1, "59% O 2p, 21% H 1s"], [15.3, 75.4, 2, "54% F 2p, 24% O 2p"], [15.6, 96.4, 2, "100% F 2p"], [15.9, 84.6, 3, "80% F 2p"], [16.0, 91.4, 1, "94% F 2p"], [16.4, 72.2, 1, "45% F 2p, 32% O 2p"], [16.8, 68.6, 1, "65% F 2p, 20% C 2p"], [16.8, 75.5, 1, "57% F 2p, 26% O 2p"], [17.2, 82.9, 2, "92% F 2p"], [17.3, 60.9, 1, "58% F 2p, 26% C 2p"], [17.3, 72.4, 1, "57% F 2p, 25% O 2p"], [18.1, 47.5, 1, "36% C 2p, 31% O 2p"], [19.6, 55.8, 2, "38% F 2p, 33% C 2p"], [20.7, 73.8, 4, "69% F 2p"], [22.7, 70.9, 2, "46% F 2p"], [25.2, 62.7, 2, "30% C 2s, 22% C 2p"], [31.9, 68.6, 1, "57% O 2s"], [33.5, 73.6, 1, "64% O 2s"], [38.6, 105.4, 4, "82% F 2s"], [41.4, 89.4, 2, "68% F 2s, 21% C 2s"], [284.4, 435.7, 4, "100% C 1s", "DFT's"], [524.9, 793.9, 2, "100% O 1s", "DFT's"], [675.0, 1012.8, 6, "100% F 1s", "DFT's"]], "BEB_cross_section_Å²": {"12 eV": 0.00423, "15 eV": 0.18, "20 eV": 1.23, "30 eV": 3.89, "50 eV": 6.92, "70 eV": 8.18, "100 eV": 8.72, "200 eV": 7.9, "500 eV": 5.16, "1000 eV": 3.27}, "its_peak": {"eV": 108, "Å²": 8.74}, "BEB_rate_coefficient_for_Maxwellian_electrons_m³_per_s": {"kT = 2 eV": 3.4e-17, "kT = 3 eV": 4.6e-16, "kT = 5 eV": 4.8e-15, "kT = 10 eV": 3.7e-14}, "agreement": "Its first level, at 11.84 eV, is 3% above ωB97M-V's vertical ionisation energy. Its peak is 17% above that on Hartree–Fock's levels, and its rate at kT = 3 eV is 55% above theirs."}, "in_ωB97M-V": {"dipole_moment_D": 2.18, "mean_polarisability_Å³": 5.0}, "atoms_in_ωB97X-D3(BJ)_Å": "O 0.000 0.000 0.000; C 0.644 1.194 0.056; C 2.144 1.082 0.324; F 2.691 2.312 0.375; F 2.767 0.394 -0.642; F 2.391 0.472 1.490; H 0.489 1.737 -0.891; H 0.186 1.821 0.839", "run_times": ["ωB97X-D3(BJ) relaxations of a neutral species, with its vibrations, and its single points in four functionals and with spin–orbit coupling, and its ions at that structure, its Hartree–Fock orbitals and its dipole in small fields, in PySCF (8 atoms): 949 s on 4 vCPUs (AMD EPYC).", "ωB97X-D3(BJ) single points of a neutral and its cation, with the neutral's Hartree–Fock orbitals and G0W0 levels, in PySCF (8 atoms): 54 s on 4 vCPUs (AMD EPYC)."]}